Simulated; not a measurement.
{"formula": "Ca2Cu3ZnSi4", "space_group": "P-4m2", "property": "relaxed structure and formation energy", "method": {"name": "r²SCAN", "program": "dft", "known_error": "On alloys and other crystals with few anions or none in our tests, it missed measured formation enthalpies by 0.05 eV per atom and volumes by 1.5% on average. Its competing phases and elements may have used any of our builds. Put on one zero, their energies agreed within 0.13 meV per atom in nine of ten, but about one magnetic run in fifty ended in another state."}, "notes": ["A learned potential took the relaxation's first steps, and DFT finished it. No distortion of lower symmetry was looked for, except any that an order of spins or orbitals brings, so the crystal may be unstable against one.", "The hull is built from a list of measured and predicted phases of these elements, in the same method. Most of those were relaxed by a learned potential and then loosely by DFT, which in a few left the potential's cell as it was.", "In our tests the cohesive energies of 22 transition metals missed by 0.4 eV per atom on average, and a compound carries its elements' errors in proportion.", "The states at the Fermi level are averaged over about 0.1 eV.", "A label such as Cu1 counts that element's sites, in the structure's order.", "The formation energy is relative to fcc Ca, fcc Cu, hcp Zn and diamond Si.", "Our list of phases has no other structure of this formula, so none was compared."], "structure": {"cell": {"a": 3.964, "c": 10.352}, "sites": [["Ca", "2g", 0, 0.5, 0.2507], ["Cu", "1a", 0, 0, 0], ["Cu", "2g", 0, 0.5, 0.6323], ["Zn", "1b", 0.5, 0.5, 0], ["Si", "1c", 0.5, 0.5, 0.5], ["Si", "1d", 0, 0, 0.5], ["Si", "2g", 0, 0.5, 0.8609]], "relaxed_in": "r²SCAN", "before_relaxation": {"source": "a calculated one from the Alexandria database", "space_group": "P-4m2", "cell": {"a": 4.035, "c": 10.273}, "sites": [["Ca", "2g", 0, 0.5, 0.2511], ["Cu", "1a", 0, 0, 0], ["Cu", "2g", 0, 0.5, 0.6313], ["Zn", "1b", 0.5, 0.5, 0], ["Si", "1c", 0.5, 0.5, 0.5], ["Si", "1d", 0, 0, 0.5], ["Si", "2g", 0, 0.5, 0.8614]]}}, "values": {"formation_energy_eV_per_atom": -0.371, "energy_above_hull_meV_per_atom": 50, "cohesive_energy_eV_per_atom": 3.97, "band_gap_eV": 0.0, "states_at_fermi_level_per_eV_per_atom": 0.3, "unenhanced_sommerfeld_coefficient_mJ_per_K2_per_mol_of_atoms": 0.71, "density_g_per_cm3": 4.58, "volume_Å3_per_atom": 16.26, "magnetic_order": "none", "dimensions_of_bonding": 3, "is_polar": false, "nearest_neighbours_Å": {"Cu–Si": 2.37, "Zn–Si": 2.45, "Ca–Si": 3.03}, "neighbours": {"Ca": "8 Si (4 at 3.03 and 4 at 3.25 Å), 6 Cu (4 at 3.05 and 2 at 3.27 Å) and 2 Zn at 3.27 Å", "Cu1": "4 Si at 2.45 Å, 4 Zn at 2.80 Å and 4 Ca at 3.27 Å", "Cu2": "5 Si (1 at 2.37 and 4 at 2.41 Å) and 4 Ca at 3.05 Å", "Zn": "4 Si at 2.45 Å, 4 Cu at 2.80 Å and 4 Ca at 3.27 Å", "Si1 and Si2": "4 Cu at 2.41 Å, 4 Si at 2.80 Å and 4 Ca at 3.25 Å [distorted cuboctahedron]", "Si3": "3 Cu (1 at 2.37 and 2 at 2.45 Å), 2 Zn at 2.45 Å and 4 Ca at 3.03 Å"}, "shortest_distances_of_other_pairs_Å": {"Cu–Cu": 3.92, "Ca–Ca": 3.96, "Zn–Zn": 3.96}, "lowest_mixture_of_other_formulas": [{"formula": "CaCu2Si2", "space_group": "I4/mmm", "share_of_atoms": 0.5, "formation_energy_eV_per_atom": -0.432, "structure_is_from": "the Materials Project"}, {"formula": "CaCuZnSi2", "space_group": "I-4m2", "share_of_atoms": 0.5, "formation_energy_eV_per_atom": -0.411, "structure_is_from": "Alexandria"}], "energy_above_that_mixture_meV_per_atom": 50}, "notes_on_the_results": {"notes": ["No lower state came from starting with parallel spins."]}, "run_times": {"relaxation_and_ground_state": ["The learned potential PET-MAD, first guess at the structure, which DFT may not use (10 atoms): 13 s on 4 vCPUs (AMD EPYC).", "r²SCAN single point, 5 runs (10 atoms): from 8 s (196 k-points, light settings) to 23 s (588 k-points) on 4 vCPUs (AMD EPYC), summing to 72 s.", "r²SCAN relaxation (10 atoms, 256 k-points, 6 steps): 10 s on 16 vCPUs (AMD EPYC).", "r²SCAN single point with band energies (10 atoms, 294 k-points, bands at 149 k-points): 11 s on 16 vCPUs (AMD EPYC).", "Together these used 11 vCPU-minutes."]}}